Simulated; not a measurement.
{"formula": "GaAl3N4", "space_group": "Cm", "property": "Seebeck coefficient against doping and temperature", "of": {"carriers": "electrons"}, "method": {"name": "Boltzmann equation at a constant relaxation time, on r²SCAN's bands with spin–orbit coupling", "program": "The DFT code and BoltzTraP2 26.3.1"}, "notes": ["BoltzTraP2 interpolated the bands from 273 k-points that symmetry leaves distinct, and misses further points near the edges by about 1 meV.", "Each mass is that of one parabolic band with as many electrons and the same conductivity or Seebeck coefficient.", "The values without an axis are for grains of all orientations side by side. In so low a symmetry the axes are the conductivity's principal ones, which are found anew at each doping and temperature.", "While one sign of carrier conducts, the coefficient depends on how the relaxation time changes with energy, and not on its length. The second set of values has scattering in proportion to the density of states, which in doped crystals missed measurements by more, nearly always falling short, and sometimes had the wrong sign.", "The highest power factor is sought among the dopings of 10¹⁷ to 10²¹ per cm³ that give the coefficient the carriers' own sign, and leave the Fermi level within 0.5 eV of the gap.", "Doping only moves the Fermi level in the static crystal's bands, which is crude at 10²¹ per cm³. Phonon drag and polarons are left out, and whether the crystal can be so doped or so heated isn't calculated.", "The remaining notes are on the crystal's structure and ground state.", "The gap in r²SCAN is typically 20 to 30% too narrow, by our tests."], "caution": "Some of these results are doubtful; see the notes after them.", "values": {"net_doping_per_cm3": [1e+18, 1e+19, 1e+20, 1e+21], "seebeck_coefficient_microvolt_per_K": {"300 K": [-332, -151, -41, null], "600 K": [-422, -230, -80, null], "900 K": [-476, -282, -114, null]}, "seebeck_coefficient_with_scattering_by_density_of_states_microvolt_per_K": {"300 K": [-283, -112, -22, null], "600 K": [-372, -184, -47, null], "900 K": [-424, -231, -72, null]}, "seebeck_coefficient_by_axis_microvolt_per_K": {"best conducting": {"300 K": [-332, -151, -41, null], "600 K": [-422, -231, -80, null], "900 K": [-477, -282, -114, null]}, "second": {"300 K": [-332, -151, -41, null], "600 K": [-422, -231, -80, null], "900 K": [-477, -282, -114, null]}, "third": {"300 K": [-332, -151, -41, null], "600 K": [-422, -230, -80, null], "900 K": [-476, -281, -113, null]}}, "conductivity_over_relaxation_time_1e18_per_ohm_m_s": {"300 K": [0.097, 0.95, 8.6, null], "600 K": [0.093, 0.92, 8.5, null], "900 K": [0.09, 0.89, 8.3, null]}, "conductivity_over_relaxation_time_by_axis_1e18_per_ohm_m_s": {"best conducting": {"300 K": [0.1, 0.99, 9.0, null], "600 K": [0.097, 0.96, 8.8, null], "900 K": [0.093, 0.93, 8.6, null]}, "second": {"300 K": [0.097, 0.96, 8.7, null], "600 K": [0.094, 0.93, 8.5, null], "900 K": [0.09, 0.9, 8.3, null]}, "third": {"300 K": [0.092, 0.91, 8.2, null], "600 K": [0.089, 0.88, 8.0, null], "900 K": [0.085, 0.85, 7.8, null]}}, "fermi_level_above_the_conduction_band_bottom_eV": {"300 K": [-0.03, 0.05, 0.26, null], "600 K": [-0.12, 0.01, 0.25, null], "900 K": [-0.23, -0.05, 0.23, null]}, "conductivity_mass_in_electron_masses": {"300 K": [0.29, 0.3, 0.33, null], "600 K": [0.3, 0.31, 0.33, null], "900 K": [0.31, 0.32, 0.34, null]}, "seebeck_mass_in_electron_masses": {"300 K": [0.28, 0.29, 0.3, null], "600 K": [0.29, 0.29, 0.3, null], "900 K": [0.29, 0.29, 0.3, null]}, "highest_power_factor_over_relaxation_time_1e10_W_per_m_K2_s": {"300 K": 2.2, "600 K": 6.0, "900 K": 11}, "doping_at_that_power_factor_per_cm3": {"300 K": 1e+19, "600 K": 4e+19, "900 K": 7e+19}, "seebeck_coefficient_at_that_power_factor_microvolt_per_K": {"300 K": -130, "600 K": -135, "900 K": -135}, "gap_of_these_bands_eV": 4.1}, "structure": {"cell": {"a": 11.437, "b": 3.125, "c": 5.41, "beta": 118.23}, "sites": [["Ga", "2a", 0, 0, 0], ["Al", "2a", 0.2479, 0, 0.5825], ["Al", "2a", 0.4992, 0, 0.4999], ["Al", "2a", 0.7503, 0, 0.0836], ["N", "2a", 0.1937, 0, 0.1936], ["N", "2a", 0.4357, 0, 0.7633], ["N", "2a", 0.6886, 0, 0.6899], ["N", "2a", 0.9389, 0, 0.2791]], "relaxed_in": "r²SCAN", "starting_structure": "an ordered model of a disordered alloy, made by putting other elements into a structure from the Materials Project or the Crystallography Open Database and relaxing it with the learned potential PET-OMat"}, "ground_state": {"method": "r²SCAN", "program": "dft", "energy_above_hull_meV_per_atom": 5, "magnetic_order": "none"}, "notes_on_the_results": {"notes": ["The bands have a gap of 4.10 eV, against a gap of 4.10 eV without spin–orbit coupling.", "Within 0.3 eV of their bottom, the conduction bands have minima at Γ (one valley).", "A null Seebeck coefficient at one doping is where the Fermi level would lie over 0.5 eV beyond the gap, which wasn't calculated."], "on_the_method": {"known_error": "In our only tests with gaps over 1 eV in r²SCAN, on three oxides and TiCoSb, whose gaps reach 2.2 eV, it fell short of all 14 measured coefficients, typically by a third."}}, "run_times": {"this_property": ["r²SCAN+SOC single point with band energies, 3 runs (8 atoms, 120 k-points): from 8 s (bands at 108 k-points) to 13 s (bands at 137 k-points) on 16 vCPUs (AMD EPYC), summing to 30 s.", "BoltzTraP2, band interpolation and Boltzmann transport (8 atoms, 14 bands, 273 irreducible k-points): 11 s on 4 vCPUs (Intel Xeon).", "BoltzTraP2, band interpolation and search for valleys (8 atoms, 14 bands, 273 irreducible k-points): 6 s on 4 vCPUs (Intel Xeon).", "Together these used 9.1 vCPU-minutes."]}}